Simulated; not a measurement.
{"formula": "Sr2LaBiO6", "space_group": "R-3", "property": "orbital make-up of the electronic states", "method": {"name": "r²SCAN, with Löwdin's projections of the states", "program": "our DFT code", "known_error": "In our tests on 61 crystals, our DFT code and VASP agreed within 0.05 eV on a centre and 1 point on a share nine times in ten, but another choice of orbitals often changes a share by 10 to 60% of itself, and typically moves a centre by 0.1 eV, or by 0.3 for an early metal's d and 0.7 for a metal's p."}, "notes": ["Our DFT code projects the states on free atoms' orbitals, made orthogonal by Löwdin's method, and our own script averages over energy, so counts and shares are approximate.", "A shell's centre is the mean energy of the middle 80% of its filled states, over all its element's atoms, and its marks are the means around their 10% and 90% points. Its count includes its share of the bonds, so a formally empty shell has one too.", "What a shell has below the lowest energy that is counted, as in the 2s bands of N, O and F, is left out, so its count can be short.", "Energies are from the valence-band top, and states are counted down to −12 eV, or −17 for Bi 6s. A shell may have gaps between its marks, so its centre is a mean and needn't be a level. Weight in a distant band can pull a mark far out, and the centre too.", "The shares of the highest filled and the lowest empty state are means over any states that are degenerate with them. Those within 0.3 eV can differ, since a flatter band nearby can outweigh that state.", "The rest of the states lies in shells that aren't named, such as most elements' outer s, or in no orbital, as between the atoms. Most metals' empty p shells aren't projected on, so their neighbours' counts and shares take in part of that weight.", "The empty d shell of Sr is projected on for the shares, and not for the counts.", "The d shells of Sr and La are wide enough to take in part of the neighbours' states, so their weight in the filled states can be too high.", "The f shell of La is empty in the free atom, so its count is mixed in from other states, and its weight in the filled states depends much on the projection.", "These states are calculated without spin–orbit coupling, which would split Bi 6p.", "The remaining notes are on the crystal's structure and ground state.", "The gap in r²SCAN is typically 20 to 30% too narrow, by our tests."], "caution": "The crystal's structure or ground state is in some doubt; see the notes after the results.", "structure": {"cell": {"a": 6.171, "c": 14.701}, "sites": [["Sr", "6c", 0, 0, 0.2668], ["La", "3a", 0, 0, 0], ["Bi", "3b", 0, 0, 0.5], ["O", "18f", 0.0339, 0.4204, 0.251]], "relaxed_in": "r²SCAN", "starting_structure": "a calculated one from the Open Quantum Materials Database"}, "values": {"filled_shells": {"La 5d": {"electrons_per_atom": 1.3, "centre_eV": -1.86, "lower_mark_eV": -3.5, "upper_mark_eV": -0.8}, "La 4f": {"electrons_per_atom": 0.3, "centre_eV": -0.88, "lower_mark_eV": -2.8, "upper_mark_eV": -0.2}, "Bi 6s": {"electrons_per_atom": 1.0, "centre_eV": -7.81, "lower_mark_eV": -10.2, "upper_mark_eV": -7.6}, "Bi 6p": {"electrons_per_atom": 1.1, "centre_eV": -3.25, "lower_mark_eV": -3.6, "upper_mark_eV": -2.6}, "O 2p": {"electrons_per_atom": 5.0, "centre_eV": -1.21, "lower_mark_eV": -3.2, "upper_mark_eV": -0.3}}, "shares_within_0.3_eV_of_the_valence_band_top_percent": {"O 2p": 92, "Sr 4d": 2, "La 4f": 1, "La 5d": 1, "the rest": 4}, "shares_within_0.3_eV_of_the_conduction_band_bottom_percent": {"O 2p": 45, "Bi 6s": 30, "La 5d": 12, "Sr 4d": 2, "La 4f": 2, "the rest": 9}, "shares_of_the_highest_filled_state_percent": {"O 2p": 94, "La 4f": 2, "Sr 4d": 1, "the rest": 4}, "shares_of_the_lowest_empty_state_percent": {"O 2p": 43, "Bi 6s": 31, "La 5d": 16, "Sr 4d": 2, "the rest": 8}}, "ground_state": {"method": "r²SCAN", "program": "our DFT code", "energy_above_hull_meV_per_atom": 20, "magnetic_order": "none"}, "notes_on_the_results": {"notes": ["The remaining notes are on the crystal's structure and ground state.", "The crystal lies 20 meV per atom above another structure of this formula, one from the Materials Project in space group P2_1/c."]}, "run_times": {"this_property": ["Our DFT code, r²SCAN single point with density of states, 2 runs (10 atoms, 5×5×5 k-mesh, 11×11×11 k-mesh for the density of states): 15 to 17 s each on 16 vCPUs (AMD EPYC).", "Of these, the runs added for the analysis of the shells (methods run: r²SCAN) used 4.0 vCPU-minutes.", "Of these, the runs added for the analysis of the band edges (methods run: r²SCAN) used 4.5 vCPU-minutes.", "A calculation may also rest on runs that weren't added for it."]}}